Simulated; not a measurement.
{"material": "A free film of polar orthorhombic (Pca2₁) ZrO2 with (111) faces, 5 layers of cations thick, in a 1×2 cell, at its crystal's own lattice, with 1 × (O²⁻ added on the polarisation's positive face and O²⁻ taken off on its negative one) in the cell", "series": ["A free film of a compound in the phase polar orthorhombic (Pca2₁) with (111) faces, 5 layers of cations thick, in a 1×2 cell, at its crystal's own lattice, with 1 × (O²⁻ added on the polarisation's positive face and O²⁻ taken off on its negative one) in the cell. What changes is the compound.", "A free film of polar orthorhombic (Pca2₁) ZrO2 with (111) faces, in a 1×2 cell, at its crystal's own lattice, with 1 × (O²⁻ added on the polarisation's positive face and O²⁻ taken off on its negative one) in the cell. What changes is the thickness.", "A free film of polar orthorhombic (Pca2₁) ZrO2 with (111) faces, 5 layers of cations thick, in a 1×2 cell, at its crystal's own lattice. What changes is what cancels the polarisation's bound charge."], "method": "Plane-wave PAW DFT in VASP 6.6.1, with static nuclei and a 600 eV cutoff, on a neutral periodic film of Zr40O80 with 14 Å of vacuum and a dipole correction. It was cut from the crystal's r²SCAN+rVV10 structure (indexed on a cell of 5.273, 5.062 and 5.085 Å at 90.0°, 90.0° and 90.0°), with a face of 7.175 × 14.619 Å at 60.8°. Energies are on a 1×1 k-mesh that is shifted off Γ. Levels are on a 2×1 one with Γ, which can miss a band's edge, and so are HSE06's energies, as differences from r²SCAN+rVV10's. One-shot HSE06 is HSE06's energy and levels on r²SCAN+rVV10's orbitals, without self-consistency. There is no vibrational energy, substrate or electrode. The learned potential PET-MAD, with an electrostatic term of ours, relaxed 738 arrangements of a face on 1 cut of the crystal, with the inside held, and then 28 whole films. It also relaxed 7 starts made from the forms that like films take at another thickness or strain, in a smaller cell or in a like compound. With steps from PET-MAD, r²SCAN+rVV10 relaxed 3 structures, and this is the lowest that keeps the phase. The others ended +0.20 and +0.43 eV from it. No larger cell was searched, and no other phase unless this film or a like one fell into it. Its cations were cut only as they can be in the face's smallest cell. Every atom was free, with no symmetry. The other functionals' values are single points on that structure and on its crystal's. By our own marks, a film keeps its phase if at most a twentieth of its middle layers' bonds break, as few are new, and as vectors they lie within 0.35 Å of the crystal's on average. A bond that moves by over 1.2 Å counts as broken.", "known_errors": ["We have no measured energy for this sort of ending.", "The crystals' ionisation energies in HSE06, one-shot or self-consistent, against 9 from photoemission on oxides and GaN: 7% off on average (our mark is 10%), and 3 are too large in size; the changes between them are 71% off (mark 50%), and 24 of 27 go the right way. This missed our marks.", "A search with twice the effort, from another seed, found a lower form, by over 0.02 J/m², in 3 of 34 films with an ending or moved ions that keep their phase. The largest gain was 0.09 J/m², or 8% of their mean surface energy.", "The records give the forms so found, but a film with no such start may have missed as much.", "In PBEsol, Quantum ESPRESSO's energies for each area differ from VASP's by 1.1% on average, in 82 of our bare films.", "On average over the 319 of our bare ZrO2 films that had both, one-shot HSE06 differs from self-consistent HSE06 by 0.2% in the energy for each area, +0.05 eV (+0.6%) in the ionisation energy and +0.12 eV (+2.4%) in the gap."], "thickness_at_the_crystal's_density_nm": 1.48, "r²SCAN+rVV10_phase": "Of the 106 bonds that its middle has as cut, it has broken 0, and it has made 0 new. As vectors they lie 0.07 Å from the crystal's. The coordination there is 6.8. So it keeps its phase.", "energies": {"about": "The film's energy over that of its crystal, for the area of its two faces, so it's their mean.", "surface_energy_J_per_m2": {"r²SCAN+rVV10": 1.514, "r²SCAN": 1.281, "PBEsol": 1.22, "LDA": 1.46, "one-shot HSE06": 1.188, "spread_as_percent_of_the_main_value": 22}, "the_compound's_usual_phase": "monoclinic (P2₁/c)", "the_film's_energy_over_that_phase's_crystal_meV_per_cation": {"r²SCAN+rVV10": 467.2, "r²SCAN": 415.8, "PBEsol": 400.8, "LDA": 457.0, "one-shot HSE06": 401.7}, "its_own_crystal's_part_of_that_meV_per_cation": {"r²SCAN+rVV10": 34.8, "r²SCAN": 50.0, "PBEsol": 52.3, "LDA": 40.1, "one-shot HSE06": 62.4}, "energy_of_the_change_from_the_bare_film_eV": {"for": "each pair of charges", "r²SCAN+rVV10": -0.856, "r²SCAN": -0.772, "PBEsol": -0.81, "LDA": -0.848, "one-shot HSE06": -0.654, "methods_agree_on_the_sign": "yes"}}, "r²SCAN+rVV10_stress": {"about": "The film's stress beyond its crystal's, as the mean of its two faces. It's positive where a face would shrink, and x is along the cell's first axis.", "surface_stress_N_per_m": {"xx": 3.94, "yy": 2.71, "xy": 0.1}}, "r²SCAN+rVV10_polarisation": {"the_crystal's_bound_charge_by_formal_charges": "1.82 e on each face of the cell (32 μC/cm²), positive on the bottom", "opposite_charge_of_the_moved_ions_e": 2, "cations'_mean_shift_against_the_anions_along_x_y_and_the_normal_A": {"in_the_crystal": [0.205, -0.115, -0.169], "in_the_film's_middle": [0.216, -0.126, -0.183]}, "about_that_shift": "The film's is the crystal's, plus the mean change in each middle cation's offset from the centre of the 8 anions that are its nearest in the unstrained crystal. ", "that_shift_in_the_middle_along_the_crystal's_as_percent_of_it": 107}, "levels_eV": {"the_top's_vacuum_over_the_bottom's": {"r²SCAN+rVV10": -0.29, "r²SCAN": -0.29, "PBEsol": -0.26, "LDA": -0.25}, "about_the_edges": "Against the vacuum beside each face. The film's own edges are its last filled and first empty levels, wherever in the film they lie. The crystal's edges are those of the bulk, placed by the mean potential at the middle layers' cations, so they leave out surface states and confinement.", "the_film's_own_edges": {"r²SCAN+rVV10": {"top": {"ionisation_energy": 6.77, "electron_affinity": 2.82}, "bottom": {"ionisation_energy": 7.06, "electron_affinity": 3.11}, "gap": 3.95}, "one-shot HSE06": {"top": {"ionisation_energy": 7.52, "electron_affinity": 2.36}, "bottom": {"ionisation_energy": 7.8, "electron_affinity": 2.65}, "gap": 5.15}}, "the_crystal's_edges": {"r²SCAN+rVV10": {"top": {"ionisation_energy": 7.09, "electron_affinity": 2.71}, "bottom": {"ionisation_energy": 7.38, "electron_affinity": 2.99}, "gap": 4.39}, "one-shot HSE06": {"top": {"ionisation_energy": 7.84, "electron_affinity": 2.23}, "bottom": {"ionisation_energy": 8.12, "electron_affinity": 2.52}, "gap": 5.61}}, "change_in_the_crystal's_ionisation_energy_from_the_bare_film_as_the_faces'_mean": {"r²SCAN+rVV10": -0.2, "one-shot HSE06": -0.21, "methods_agree_on_the_sign": "yes"}}, "r²SCAN+rVV10_structure": {"about": "Coordinations are Hoppe's effective ones, with their weighted bond lengths. An anion's charge is Bader's, with its hydrogens'. A face's anions are those down to 1.2 Å under its outer layer of cations.", "space_group_within_0.05_A": "P1", "its_cut_leaves_two_like_faces": false, "the_crystal": {"coordination": 6.8, "bond_A": 2.148, "bader_charge_e": 2.68, "anions": ["8 O on 3 cations at 2.12 Å, -1.33 e", "8 O on 4 cations at 2.19 Å, -1.35 e"]}, "layers_of_cations_from_the_top": {"coordination": [5.5, 6.7, 6.8, 6.8, 5.4], "bond_A": [2.117, 2.146, 2.149, 2.151, 2.109], "bader_charge_e": [2.64, 2.68, 2.68, 2.67, 2.64]}, "spacings_between_them_A": [2.964, 2.968, 2.959, 2.946], "their_changes_from_the_crystal's_percent": [-0.1, 0.1, -0.2, -0.7], "each_face's_anions_and_any_foreign_ones_inside": {"top": ["3 O on 2 cations at 2.02 Å, -1.28 e", "8 O on 3 cations at 2.17 Å, -1.34 e", "4 O on 4 cations at 2.19 Å, -1.35 e"], "bottom": ["5 O on 2 cations at 2.01 Å, -1.27 e", "6 O on 3 cations at 2.16 Å, -1.34 e", "5 O on 4 cations at 2.23 Å, -1.36 e"]}, "cell_A": [[7.175, 0.0, 0.0], [7.143, 12.756, 0.0], [0.0, 0.0, 28.1]], "fractional_positions": {"O": "0.2611 0.6289 0.7505; 0.7370 0.9833 0.7423; 0.7906 0.6722 0.7379; 0.3074 0.9376 0.7368; 0.7924 0.1714 0.7357; 0.7792 0.4428 0.7349; 0.2143 0.2465 0.7348; 0.2594 0.4279 0.7295; 0.1451 0.8243 0.7162; 0.6690 0.8415 0.6906; 0.6341 0.3434 0.6887; 0.1360 0.1003 0.6825; 0.5491 0.6237 0.6805; 0.1177 0.5951 0.6755; 0.5367 0.1246 0.6751; 0.9434 0.9775 0.6474; 0.9349 0.4732 0.6466; 0.4022 0.8195 0.6384; 0.3861 0.3161 0.6377; 0.9723 0.2777 0.6358; 0.9862 0.7732 0.6335; 0.4660 0.4995 0.6299; 0.4721 0.9936 0.6292; 0.8017 0.1688 0.6104; 0.8004 0.6677 0.6092; 0.3307 0.6802 0.5852; 0.3229 0.1775 0.5851; 0.7944 0.9307 0.5734; 0.7863 0.4296 0.5723; 0.1806 0.9746 0.5710; 0.1735 0.4746 0.5707; 0.5744 0.3149 0.5439; 0.5855 0.8169 0.5421; 0.0486 0.1689 0.5332; 0.0468 0.6718 0.5326; 0.6442 0.1123 0.5283; 0.6488 0.6124 0.5276; 0.1332 0.8382 0.5237; 0.1275 0.3386 0.5228; 0.4580 0.5113 0.5083; 0.4622 0.0093 0.5040; 0.9902 0.0208 0.4789; 0.9852 0.5246 0.4778; 0.4509 0.2691 0.4683; 0.4517 0.7708 0.4676; 0.8065 0.3209 0.4659; 0.8277 0.8199 0.4640; 0.2349 0.6571 0.4382; 0.2429 0.1565 0.4367; 0.3197 0.4557 0.4277; 0.7075 0.0162 0.4265; 0.6952 0.5135 0.4260; 0.3126 0.9537 0.4219; 0.7950 0.1802 0.4177; 0.0923 0.3558 0.4159; 0.7896 0.6805 0.4151; 0.1181 0.8565 0.3994; 0.6501 0.8651 0.3724; 0.6401 0.3596 0.3680; 0.4494 0.6687 0.3637; 0.1220 0.1063 0.3606; 0.1131 0.6109 0.3598; 0.4769 0.1753 0.3572; 0.2283 0.4091 0.3479; 0.8372 0.5251 0.3292; 0.8996 0.0081 0.3284; 0.9969 0.2917 0.3245; 0.9805 0.7918 0.3217; 0.4193 0.8189 0.3169; 0.4824 0.0214 0.3140; 0.4652 0.5241 0.3071; 0.4525 0.3054 0.2780; 0.8310 0.1865 0.2757; 0.7826 0.7053 0.2752; 0.2846 0.7102 0.2599; 0.3076 0.1815 0.2563; 0.2028 0.9793 0.2559; 0.1300 0.5100 0.2546; 0.8130 0.9201 0.2510; 0.8383 0.4042 0.2495", "Zr": "0.9780 0.0017 0.7159; 0.9401 0.5166 0.7142; 0.0025 0.7314 0.7120; 0.9488 0.2525 0.7100; 0.4617 0.2639 0.7084; 0.4509 0.5107 0.7083; 0.4705 0.7742 0.7079; 0.4817 0.0027 0.7047; 0.6467 0.3398 0.6101; 0.6670 0.8341 0.6090; 0.6511 0.5790 0.6066; 0.6487 0.0820 0.6065; 0.1368 0.1067 0.6058; 0.1402 0.6074 0.6022; 0.1319 0.8511 0.5992; 0.1226 0.3517 0.5980; 0.3192 0.1770 0.5048; 0.3237 0.6757 0.5044; 0.3115 0.9225 0.5013; 0.3091 0.4234 0.5013; 0.8016 0.9491 0.4977; 0.8008 0.4494 0.4956; 0.7880 0.1928 0.4947; 0.7921 0.6913 0.4926; 0.9807 0.0212 0.3975; 0.9688 0.2625 0.3964; 0.4393 0.3012 0.3963; 0.9816 0.7605 0.3962; 0.9823 0.5124 0.3951; 0.4606 0.7948 0.3945; 0.4533 0.0359 0.3886; 0.4484 0.5296 0.3855; 0.5730 0.6490 0.2971; 0.6702 0.8616 0.2961; 0.6895 0.3545 0.2909; 0.5881 0.1439 0.2893; 0.1311 0.6274 0.2867; 0.1522 0.1138 0.2863; 0.1107 0.3898 0.2840; 0.0938 0.8847 0.2808"}}, "run_times": ["a crystal's r²SCAN+rVV10 relaxation in VASP, with steps from PET-MAD, 2 runs (12 atoms): 274 to 1,361 s each on 16 vCPUs (AMD EPYC).", "a search of the faces with the learned potential PET-MAD, 5 runs (60 to 120 atoms): 288 to 1,087 s each on 16 vCPUs (AMD EPYC, Intel Xeon).", "a film's r²SCAN+rVV10 relaxation in VASP, with steps from PET-MAD, 3 runs (120 atoms): 973 to 2,357 s each on 32 vCPUs (AMD EPYC, Intel Xeon).", "relaxations with the learned potential PET-MAD, 4 runs (60 to 120 atoms): 52 to 103 s each on 8 vCPUs (AMD EPYC, Intel Xeon).", "a film's single points in VASP, in r²SCAN+rVV10, r²SCAN, PBEsol and the LDA, with Bader's charges by critic2 (120 atoms): 2,230 s on 32 vCPUs (AMD EPYC).", "a film's one-shot HSE06 single point in VASP, after one in r²SCAN+rVV10 (120 atoms): 2,190 s on 32 vCPUs (AMD EPYC).", "a crystal's single points in VASP, in r²SCAN+rVV10, r²SCAN, PBEsol and the LDA, with Bader's charges by critic2, 2 runs (12 to 24 atoms): 209 to 554 s each on 8 vCPUs (AMD EPYC, Intel Xeon).", "a crystal's one-shot HSE06 single point in VASP, after one in r²SCAN+rVV10 (24 atoms): 256 s on 16 vCPUs (Intel Xeon).", "a crystal's single points in VASP, in r²SCAN+rVV10, r²SCAN, PBEsol and the LDA, with Bader's charges by critic2, 2 runs (12 atoms): 179 to 240 s each on 16 vCPUs (AMD EPYC).", "a crystal's one-shot HSE06 single point in VASP, after one in r²SCAN+rVV10, 3 runs (12 atoms): 171 to 297 s each on 8 vCPUs (AMD EPYC).", "a film's r²SCAN+rVV10 relaxation in VASP, with steps from PET-MAD, 3 runs (60 atoms): 636 to 2,165 s each on 16 vCPUs (AMD EPYC).", "a film's single points in VASP, in r²SCAN+rVV10, r²SCAN, PBEsol and the LDA, with Bader's charges by critic2 (60 atoms): 2,123 s on 16 vCPUs (AMD EPYC).", "a film's one-shot HSE06 single point in VASP, after one in r²SCAN+rVV10 (60 atoms): 1,203 s on 16 vCPUs (AMD EPYC)."]}